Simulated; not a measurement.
{"molecule": "SiMe2(OH)", "what": "The cross section and rate for the ionisation of hydroxodimethylsilicon by electrons, with its polarisability, in the gas", "formula": "C2H7OSi", "ligands": {"Me": "methyl", "OH": "hydroxo"}, "about": "Each species is calculated as one molecule in vacuum, in its lowest form found. Molecules are chosen to fill series, and some have never been made.", "series": ["The ions of MMe2(OH), in the gas", "The ions of Si(OH)X2, in the gas", "The ions of SiMe2X, in the gas", "The ions of SiMeₙ(OH), in the gas", "The ions of SiMe₃₋ₙ(OH)ₙ, in the gas", "The ions of SiMe2(OH)ₙ, in the gas"], "method": {"structure": "The lowest form found of the neutral, a doublet, from starts that the learned potential OrbMol-v2 proposed. It was relaxed in ωB97X-D3(BJ), in PySCF.", "cross_section": "The binary-encounter-Bethe (BEB) model of Kim and Rudd (Phys. Rev. A 50, 3954), a formula with no fitted constant, on the binding and kinetic energies of Hartree–Fock orbitals from PySCF 2.15.1. Those are in def2-TZVP. The level with the largest share (97%) of the orbital that ωB97X-D3(BJ)'s ion lacks is moved to ωB97M-V's vertical ionisation energy, as is any that lies above that, and the others keep Hartree–Fock's energies, which are often too deep. The rates depend strongly on those levels, so they're rougher than the peak. It's the total over all the ions that a collision gives, but leaves out excitation followed by autoionisation. Orbitals of like energies are listed together. Atoms beyond Ne have that basis uncontracted, and SBKJC core potentials, after Huo and Kim (Chem. Phys. Lett. 319, 576). Ionisation from those cores is left out.", "on_G₀W₀'s_levels": "The same sum, on ωB97X-D3(BJ)'s orbitals in that basis, with their binding energies from PySCF's G₀W₀ (density-fitted, by analytic continuation), and with no level moved. Each estimates a band of the photoelectron spectrum, without spin–orbit coupling, though beyond about 20 eV a real band often breaks up into satellites. Levels that DFT puts deeper than 40 eV only keep DFT's energies, and are marked so. A level's make-up is Löwdin's, in the free atoms' orbitals. Each spin has levels of its own, which only roughly stand for the ion's multiplets.", "dipole_and_polarisability": "ωB97M-V without its VV10 term, in PySCF, with all electrons in x2c-TZVPPall and diffuse functions. The polarisability is the electronic part alone, from the dipole in small static fields."}, "checks_against_measurements": ["On 13 measured peak cross sections of main-group molecules (etchants, CO2 and halides of Si, Ga, Ge and Sn), BEB on Hartree–Fock's levels is off by a mean of 1.54 Å² (20.6%), and it misses the limits that were set beforehand (20% in values, 50% in their differences, and 85% of those with the right sign). Its mean signed error is -9.8%, and its largest is 3.71 Å². Its differences between related molecules are 38% off, and 10 of the 11 that are clearly not zero have the right sign. On those 13, BEB on G₀W₀'s levels is off by 22.7%, and misses the limits too. On 7 more (alcohols, oxides of nitrogen and C2H2), which are too few to judge, the two are off by 12.5% and 20.6%, or 16.1% and 19.5% with a rough value for SiMe4.", "The rates, and the cross sections away from the peak, aren't checked.", "On 240 measured photoelectron bands up to 20 eV, of 50 small closed-shell molecules with no metal (matched in order), G₀W₀ is off by a mean of 0.24 eV (1.6%) and at most 1.0 eV, which passes the limit of 3% that was set beforehand. On 58 measured first bands of closed shells, many with heavy atoms, G₀W₀ is off by a mean of 0.15 eV (1.3%) and at most 0.5 eV, which passes the limit of 3% that was set beforehand. Radicals' aren't checked.", "On 16 measured polarisabilities (of hydrides, halides, three metallocenes and OsO4), ωB97M-V is off by a mean of 0.31 Å³ (3.6%), which passes the limit of 6% that was set beforehand, as do its trends. It had no case like this one, so this counts as unchecked."], "vertical_ionisation_energy_eV": {"ωB97M-V": 7.22, "PBE0-D3(BJ)": 7.41, "r²SCAN-D4": 7.42, "B2GP-PLYP-D3(BJ)": 7.34, "CCSD(T)": 7.38}, "Hartree–Fock_orbitals_[binding_eV,kinetic_eV,electrons]": [[8.3, 22.6, 1, "moved to the ionisation energy"], [11.5, 31.5, 1], [11.9, 32.0, 1], [13.6, 43.0, 1], [13.9, 46.5, 2], [14.4, 45.0, 1], [14.7, 26.0, 1], [14.8, 28.5, 3], [15.4, 26.9, 3], [15.6, 27.6, 1], [15.9, 40.2, 1], [16.6, 37.0, 1], [19.6, 43.2, 2], [25.2, 33.2, 2], [26.0, 30.5, 2], [36.2, 70.8, 2], [304.8, 435.9, 4], [559.2, 794.4, 2]], "BEB_cross_section_Å²": {"8 eV": 0.14, "10 eV": 0.499, "12 eV": 0.825, "15 eV": 1.56, "20 eV": 3.92, "30 eV": 7.37, "50 eV": 10.2, "70 eV": 10.8, "100 eV": 10.5, "200 eV": 8.28, "500 eV": 4.84, "1000 eV": 2.93}, "its_peak": {"eV": 74, "Å²": 10.8}, "BEB_rate_coefficient_for_Maxwellian_electrons_m³_per_s": {"kT = 2 eV": {"value": 5.5e-16, "with_the_methods'_highest_and_lowest_ionisation_energies": [4.9e-16, 5.5e-16]}, "kT = 3 eV": {"value": 3e-15, "with_the_methods'_highest_and_lowest_ionisation_energies": [2.8e-15, 3e-15]}, "kT = 5 eV": {"value": 1.6e-14, "with_the_methods'_highest_and_lowest_ionisation_energies": [1.5e-14, 1.6e-14]}, "kT = 10 eV": {"value": 7.6e-14, "with_the_methods'_highest_and_lowest_ionisation_energies": [7.4e-14, 7.6e-14]}}, "on_G₀W₀'s_levels": {"G₀W₀_levels_[binding_eV,kinetic_eV,electrons,make-up]": [[7.6, 24.2, 1, "53% Si 3p"], [10.9, 35.9, 1, "60% C 2p"], [11.2, 36.6, 1, "59% C 2p"], [12.3, 51.3, 1, "75% O 2p"], [12.7, 47.0, 2, "60% O 2p, 23% C 2p"], [13.1, 48.7, 1, "63% O 2p, 22% C 2p"], [14.0, 29.9, 2, "54% C 2p, 34% H 1s"], [14.1, 26.5, 2, "59% C 2p, 37% H 1s"], [14.6, 28.8, 4, "50% C 2p, 27% H 1s"], [14.7, 25.2, 1, "56% C 2p, 31% H 1s"], [15.2, 31.8, 1, "36% C 2p, 24% O 2p"], [18.2, 43.0, 2, "60% O 2p"], [22.3, 34.1, 2, "52% C 2s, 37% H 1s"], [22.9, 31.0, 2, "50% C 2s, 34% H 1s"], [31.1, 71.1, 2, "72% O 2s"], [279.0, 435.5, 4, "99% C 1s", "DFT's"], [522.7, 793.8, 2, "100% O 1s", "DFT's"]], "BEB_cross_section_Å²": {"8 eV": 0.0515, "10 eV": 0.356, "12 eV": 0.718, "15 eV": 1.77, "20 eV": 4.49, "30 eV": 8.29, "50 eV": 11.3, "70 eV": 11.9, "100 eV": 11.5, "200 eV": 9.01, "500 eV": 5.25, "1000 eV": 3.17}, "its_peak": {"eV": 72, "Å²": 11.9}, "BEB_rate_coefficient_for_Maxwellian_electrons_m³_per_s": {"kT = 2 eV": 4.6e-16, "kT = 3 eV": 2.9e-15, "kT = 5 eV": 1.7e-14, "kT = 10 eV": 8.4e-14}, "agreement": "Its first level, at 7.65 eV, is 6% above ωB97M-V's vertical ionisation energy. Its peak is 10% above that on Hartree–Fock's levels, and its rate at kT = 3 eV is 2% below theirs."}, "in_ωB97M-V": {"dipole_moment_D": 1.13, "mean_polarisability_Å³": 9.41}, "atoms_in_ωB97X-D3(BJ)_Å": "Si 0.000 0.000 0.000; C 0.387 -0.222 1.817; H -0.342 -0.877 2.298; H 1.382 -0.654 1.953; H 0.359 0.751 2.319; C 1.256 1.134 -0.822; H 1.264 2.105 -0.314; H 1.027 1.300 -1.878; H 2.259 0.703 -0.760; O -1.519 0.683 -0.038; H -1.887 0.891 -0.899", "run_times": ["ωB97X-D3(BJ) relaxations of a neutral species, with its vibrations, and its single points in four functionals and with spin–orbit coupling, and its ions at that structure, its Hartree–Fock orbitals and its dipole in small fields, in PySCF (11 atoms): 704 s on 4 vCPUs (AMD EPYC).", "ωB97X-D3(BJ) single points of a neutral and its cation, with the neutral's Hartree–Fock orbitals and G0W0 levels, in PySCF (11 atoms): 38 s on 4 vCPUs (AMD EPYC)."]}